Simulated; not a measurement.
{"formula": "BiCdSe2Cl", "space_group": "C2/m", "property": "electric field gradients and quadrupole couplings", "method": {"name": "r²SCAN+rVV10", "program": "dft", "known_error": "In our tests on 74 crystals, 83 quadrupole couplings of various elements lay typically 10% from the measured ones, and within 25% four times in five, though small ones can be far off."}, "notes": ["The gradients are for atoms at rest. Vzz is the tensor's principal value of largest size. A coupling is the size of eQVzz/h, for the isotope's tabulated quadrupole moment Q (Stone, IAEA, INDC(NDS)-0833, 2021, and for Bi arXiv:2503.19488). A site's number counts its element's sites in the structure's order. The gradients are calculated with harder PAW data than usual, which can change the gradients at elements other than Bi by about a tenth.", "Spin–orbit coupling is left out, which can move the gradients at and beside Bi. In our tests it moved some heavy elements' by next to nothing, and Bi's in Bi₂Se₃ by over half.", "The remaining notes are on the crystal's structure and ground state.", "Without spin–orbit coupling, the gap in r²SCAN+rVV10 of a compound of Pb, Bi or Po can be far wider than the real one, as it is in PbTe and Bi₂Te₃.", "With spin–orbit coupling a gap in r²SCAN+rVV10 is usually too narrow, so it needn't be nearer the real one than the gap without."], "caution": "The crystal's structure or ground state is in some doubt; see the notes after the results.", "structure": {"cell": {"a": 13.214, "b": 4.077, "c": 9.764, "beta": 92.37}, "sites": [["Bi", "4i", 0.2712, 0, 0.2953], ["Cd", "2a", 0, 0, 0], ["Cd", "2c", 0, 0, 0.5], ["Se", "4i", 0.087, 0, 0.7553], ["Se", "4i", 0.3587, 0, 0.555], ["Cl", "4i", 0.3723, 0, 0.9221]], "relaxed_in": "r²SCAN+rVV10", "starting_structure": "a calculated one from the Alexandria database"}, "values": {"sites": {"Bi": {"Vzz_1e21_V_per_m2": -23.7, "asymmetry": 0.07, "Vzz_axis": "at 24° to its shortest bond (to Se)", "isotope": "209Bi", "quadrupole_coupling_size_MHz": 242, "highest_NQR_line_MHz": 40.3}, "Cd1": {"Vzz_1e21_V_per_m2": -7.53, "asymmetry": 0.49}, "Cd2": {"Vzz_1e21_V_per_m2": -6.34, "asymmetry": 0.14}, "Se1": {"Vzz_1e21_V_per_m2": -10.1, "asymmetry": 0.29}, "Se2": {"Vzz_1e21_V_per_m2": 15.2, "asymmetry": 0.06}, "Cl": {"Vzz_1e21_V_per_m2": -7.22, "asymmetry": 0.44, "isotope": "35Cl", "quadrupole_coupling_size_MHz": 14.3, "highest_NQR_line_MHz": 7.35}}}, "ground_state": {"method": "r²SCAN+rVV10", "program": "dft", "energy_above_hull_meV_per_atom": 15, "magnetic_order": "none"}, "notes_on_the_results": {"notes": ["By Löwdin's projections, Bi's p orbital along the axis of Vzz holds 0.80 electrons, and the two across it 0.73 each on average. These counts move charge from anions to cations, so they compare only between sites with like neighbours, and to about 0.03 electron. In our tests an imbalance of under 0.2 electron followed the gradient poorly.", "The remaining notes are on the crystal's structure and ground state.", "The crystal lies 15 meV per atom above another structure of this formula, one from our own calculations in space group Pnma."]}, "run_times": {"this_property": ["r²SCAN+rVV10 single point with electric field gradients (10 atoms, 144 k-points, 800 eV cutoff): 2.0 min on 4 vCPUs (Intel Xeon).", "r²SCAN+rVV10 single point (10 atoms, 144 k-points): 45 s on 4 vCPUs (Intel Xeon).", "Together these used 11 vCPU-minutes."]}}